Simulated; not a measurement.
{"formula": "Y4Ta2Sn3C3", "space_group": "C2/c", "property": "plasma frequency and Fermi velocity", "method": {"name": "r²SCAN", "program": "The DFT code and BoltzTraP2 26.3.1", "known_error": "In our tests on 28 metals, its plasma frequencies missed the measured ones by 13% in the median and were mostly too high, most of all in the magnets Fe and FeSn, at 1.7 and 2.6 times the measured."}, "notes": ["BoltzTraP2 interpolated the bands from 1025 irreducible k-points. The sums over the Fermi surface are at 300 K, without spin–orbit coupling. The plasma frequency is Drude's, unscreened. All electrons are taken to have one mean free path λ, which isn't calculated. Correlations that make electrons heavier are left out."], "structure": {"cell": {"a": 10.464, "b": 6.099, "c": 15.086, "beta": 104.02}, "sites": [["Y", "8f", 0.1159, 0.0728, 0.0937], ["Y", "8f", 0.2118, 0.0899, 0.4062], ["Ta", "8f", 0.0634, 0.4118, 0.9277], ["Sn", "4e", 0, 0.8616, 0.25], ["Sn", "8f", 0.1414, 0.4425, 0.2465], ["C", "4c", 0.25, 0.25, 0], ["C", "8f", 0.0732, 0.2803, 0.5002]], "relaxed_in": "r²SCAN", "starting_structure": "a calculated one from the Open Quantum Materials Database"}, "values": {"plasma_frequency_eV": 2.48, "rms_fermi_velocity_1e5_m_per_s": 3.64, "resistivity_times_mean_free_path_1e-16_ohm_m2": 30.7, "lowest_plasma_frequency_eV": 1.54, "highest_plasma_frequency_eV": 3.08, "resistivity_times_mean_free_path_along_best_axis_1e-16_ohm_m2": 20.6, "resistivity_times_mean_free_path_along_worst_axis_1e-16_ohm_m2": 73.0}, "ground_state": {"method": "r²SCAN", "program": "dft", "energy_above_hull_meV_per_atom": 106, "magnetic_order": "none"}, "notes_on_the_results": {"notes": ["The plasma frequency is 3.08 eV at 3° from a, 2.56 along b and 1.54 at 3° from the normal to the ab plane, with a root mean square of 2.48. On their own k-mesh, these sums have 0.34 states per eV and atom at the Fermi level.", "The resistivity times λ is 20.6 × 10⁻¹⁶ Ω m² along a, 28.2 along b and 73.0 normal to the ab plane, with a harmonic mean of 30.7."]}, "run_times": {"this_property": ["r²SCAN single point with band energies, 7 runs (24 atoms, 96 k-points): from 28 s (bands at 50 k-points) to 5.2 min (bands at 1,025 k-points) on 16 vCPUs, summing to 13 min.", "BoltzTraP2, band interpolation and Boltzmann transport, 4 runs (24 atoms): from 2 s (8 bands, 138 irreducible k-points) to 9 s (8 bands, 1,025 irreducible k-points) on 4 vCPUs (AMD EPYC), summing to 17 s.", "Together these used 3.5 vCPU-hours."]}}